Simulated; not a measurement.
{"formula": "V2RhPd", "space_group": "P4/mmm", "property": "Bader charges", "method": {"name": "r²SCAN, with Bader's analysis of the density", "program": "our DFT code", "known_error": "In our tests on over 100 crystals, our DFT code's and VASP's mean charges of an element differed by 0.01 e in the median, and by about 0.3 e at most, in perchlorates, where our DFT code's match a calculation with all the electrons."}, "notes": ["A Bader charge is not an oxidation state: in a salt it's usually smaller, and in an alloy it also counts how the atoms share the space.", "Our own script averages the atoms' charges, and gives any maximum of the density on a bond between two like atoms of a non-metal or metalloid to those atoms.", "Electrons between the atoms, as in an electride, count as an atom's unless the density has a maximum there.", "The remaining notes are on the crystal's structure and ground state.", "r²SCAN can give a metal moments that are too large, or that the real one lacks, and can choose the wrong order."], "values": {"mean_charges_e": {"V": 1.0, "Rh": -1.07, "Pd": -0.92}, "mean_basin_volumes_Å3": {"V": 10.3, "Rh": 17.1, "Pd": 17.6}}, "structure": {"cell": {"a": 2.714, "c": 7.518}, "sites": [["V", "2g", 0, 0, 0.2403], ["Rh", "1c", 0.5, 0.5, 0], ["Pd", "1d", 0.5, 0.5, 0.5]], "relaxed_in": "r²SCAN", "starting_structure": "a calculated one from the Alexandria database"}, "ground_state": {"method": "r²SCAN", "program": "our DFT code", "energy_above_hull_meV_per_atom": 52, "magnetic_order": "antiferromagnetic"}, "run_times": {"this_property": ["Our DFT code, r²SCAN single point with Bader charges (8 atoms, 1,944 k-points, spin-polarised): 28 s on 16 vCPUs (AMD EPYC)."]}}